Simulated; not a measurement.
{"title": "Cl₂ breaking its Cl–Cl bond, on bare Mo(110)", "sort": "an etchant's dissociation", "process": "chemical etching, by neutral molecules or atoms in a vacuum, with no ions, light or solvent", "equation": "the surface + Cl₂(g) → 2 Cl (each on 3 Mo)", "notation": "A star marks an atom that is bound to the rest of the solid, a dot a dangling bond, and (g) one molecule or atom in the gas.", "surface": "bare Mo(110).", "molecules": ["Cl₂, chlorine"], "series": [{"series": "A molecule breaks one of its bonds on a bare surface (the surface: bare Mo(110))", "what_changes": "the etchant", "here": "Cl₂"}, {"series": "A molecule breaks one of its bonds on a bare surface (the etchant: Cl₂)", "what_changes": "the surface and its site", "here": "bare Mo(110)"}], "method": {"slab": "The slab was cut from the bulk crystal, with 4 atomic layers. The lowest 2 are held at the bulk's places. For this record DFT relaxed all but the 32 held atoms of the slab's 64 (Mo₆₄), in a periodic cell of 10.89 by 10.89 Å at 109° (1.12 nm²) that is 22.5 Å high.", "dft": "Plane-wave PAW DFT, with a cutoff of 510 eV (around which the plane waves fade out), a 3×3 mesh of k-points centred on Γ, Gaussian smearing of 0.2 eV and a dipole correction. Each gas is one molecule in a box, at the same cutoff. Structures were converged on r²SCAN+rVV10's own forces, to 0.03 eV/Å unless a doubt says otherwise, by our optimiser, in which a learned potential only chooses the next point. Each energy is then a single point with a search for lower electronic states, magnetic ones included. The values in rev-vdW-DF2 and RPBE are such single points on r²SCAN+rVV10's structures, and not those methods' own minima or saddles. RPBE has no dispersion term, so can put a state that dispersion binds, as it does a large adsorbed molecule, far too high.", "search": "Paths were searched with the potential PET-MAD (PET-MAD-S 1.6, learned from r²SCAN without spin), with D3(BJ) added. From 3 choices of reacting atoms it relaxed 80 poses with the bonds half made, tried to climb from 16 of them to saddles, and drove the bonds from 10 other starts, and found 10 paths, repeats included. The choices were of these sorts: with only Cl drawn to Mo; with Cl drawn to Mo and Cl to Mo. One of the lowest paths was then tried in DFT. A lower path, or another reaction altogether, may exist. Any barrier between the gas and the path's start wasn't searched for in DFT. Beside those counts, a second search from 40 new starts, with another learned potential, offered DFT no further path. The lowest product was sought from poses of the whole gas, and then by 349 relaxations in another learned potential, with the fragments set down at random sites or as in like cases' products. DFT relaxed 4 of the forms that those searches gave. The times that are listed leave out those searches' runs on the potentials.", "zero_point_terms": "They are harmonic, from the vibrations of 4 atoms at and around the reacting bonds, with all the others held."}, "known_errors": ["This sort of step hasn't been checked against measurements. Where 17 saddles from the same search were set against experiments, mostly for small molecules on silicon and metals, r²SCAN+rVV10's energy from the gas was off by 0.38 eV on average (70% of their mean size), and too low in 16. In a related check of 14 measured bonds of H, O, Cl and I atoms to metals, r²SCAN+rVV10 overbound by a mean 12% (28% in the four with a halogen), where RPBE erred by 5%.", "In a random 44 steps with a whole barrier, a harder search from another seed moved that by a mean 0.04 eV (3%), and lowered no highest saddle by over 0.05 eV, but in two it found only a barrier 0.3 or 0.5 eV (5 or 48%) higher. Of eight with a partial or stray path, it lowered one by 1.05 eV (75% of those barriers' mean). Of 11 with no barrier, it gave a saddle in one. ", "Energies are electronic ones, extrapolated to no smearing, with no zero-point, thermal or entropy terms and no spin–orbit coupling. They hold for this slab and coverage, and the slab's size wasn't varied for this case."], "reacting_bonds": {"mechanism_searched": "One Cl–Cl bond parts. The halves were drawn towards open atoms of the surface, but are free to end anywhere, or to part further.", "site_and_mechanism": "with Cl drawn to Mo and Cl to Mo", "bonds_to_break": ["Cl65–Cl66"], "pairs_that_the_search_drew_together": ["Mo49–Cl65", "Mo50–Cl66"]}, "outcome": "No barrier was found along this path. DFT followed it downhill to the reacted state. It starts 0.32 eV below the reactants apart, with the gas's nearest atom 3.7 Å from one of the surface's.", "values": [{"quantity": "barrier from the path's start to its end", "definition": "No saddle was found, in r²SCAN+rVV10. The other methods didn't test that.", "eV": {"r²SCAN+rVV10": 0.0}}, {"quantity": "reaction energy", "definition": "The energy of the path's end less that of the reactants apart. It's negative where the step releases energy. The product is the minimum in which this path ends, and may not be the lowest.", "eV": {"r²SCAN+rVV10": -6.58, "rev-vdW-DF2": -6.06, "RPBE": -5.11}, "agreement": "The slab's 2 methods with dispersion agree on the sign, and span 0.52 eV, or 8% of r²SCAN+rVV10's value. RPBE, without dispersion, has the same sign as r²SCAN+rVV10.", "zero_point_term_to_add_eV": {"r²SCAN+rVV10": 0.03}}], "notes": ["A separate search over sites and conformers found no product of this equation alone that lies more than 0.05 eV below this path's."], "states": {"about": "All of these are r²SCAN+rVV10's, unless a key names another method. An atom's number is its place in the cell, and a bonded neighbour is any atom within about 1.3 times the sum of the covalent radii, which at a saddle can be a mere contact. Energies count from the surface before the step, with any arriving gas far away. Where a molecule has no bound empty level, its LUMO is a state of its box. A d band's centre is taken from 10 eV below the Fermi level to 5 eV above. The dipole is the whole cell's, and is positive where its positive end is on top.", "in_order": [{"state": "the surface before the step", "is": "a minimum", "bonded_neighbours_Å": {"Mo49": "10 Mo at 2.65 to 3.14", "Mo50": "10 Mo at 2.65 to 3.15"}, "bader_charges_e": {"Mo49": -0.07, "Mo50": -0.07}, "work_function_eV": 4.74, "d_band_centres_from_the_fermi_level_eV": {"Mo49": -0.34, "Mo50": -0.34}, "dipole_e_Å": 0.08}, {"state": "the arriving gas", "is": "a molecule of Cl₂", "lengths_Å": {"Cl65–Cl66": 1.99}, "bonded_neighbours_Å": {"Cl65": "Cl66 1.99", "Cl66": "Cl65 1.99"}, "bader_charges_e": {"Cl65": 0.0, "Cl66": 0.0}, "homo_lumo_gap_eV": {"r²SCAN+rVV10": 3.47}}, {"state": "the path's start", "is": "no minimum, but the point from which DFT's free relaxation began, as the potential's search placed it", "energy_eV": -0.32, "lengths_Å": {"Cl65–Cl66": 2.03, "Mo49–Cl65": 4.31, "Mo50–Cl66": 3.69}}, {"state": "the path's end", "is": "a minimum", "energy_eV": -6.58, "lengths_Å": {"Cl65–Cl66": 4.39, "Mo49–Cl65": 2.56, "Mo50–Cl66": 2.5}, "bonded_neighbours_Å": {"Mo49": "Cl65 2.56, 10 Mo at 2.67 to 3.15", "Mo50": "Cl66 2.50, 10 Mo at 2.64 to 3.18", "Cl65": "Mo61 2.50, Mo49 2.56, Mo64 2.56", "Cl66": "Mo50 2.50, Mo51 2.56, Mo62 2.56"}, "bader_charges_e": {"Mo49": 0.12, "Mo50": 0.16, "Cl65": -0.65, "Cl66": -0.65, "sum over the atoms from the gas": -1.29}, "work_function_eV": 4.6, "dipole_e_Å": 0.15, "other_bonds_since_the_reactants": "Mo51–Cl66, Mo61–Cl65, Mo62–Cl66 and Mo64–Cl65 formed"}]}, "structures": {"about": "Positions in Å of the reacting groups and the atoms that hold them, with the vacuum along +z. The minima and saddles are r²SCAN+rVV10's. The slab is periodic in its plane, so two bonded atoms may be printed a cell apart.", "the path's start": "Mo49 3.62 5.13 12.59; Mo50 2.72 7.70 12.63; Mo51 1.81 10.27 12.59; Mo61 0.91 5.13 12.59; Mo62 -0.01 7.70 12.59; Mo64 1.82 2.57 12.59; Cl65 3.15 5.80 16.82; Cl66 2.61 7.69 16.32", "the path's end": "Mo49 3.65 5.13 12.63; Mo50 2.81 7.66 12.60; Mo51 1.79 10.29 12.63; Mo61 0.82 5.17 12.60; Mo62 -0.02 7.71 12.63; Mo64 1.84 2.55 12.63; Cl65 2.15 4.25 14.51; Cl66 1.48 8.59 14.51"}, "run_times": ["search for the step's paths with the learned potential PET-MAD and D3(BJ) (66 atoms): 282 s on 16 vCPUs (AMD EPYC).", "starts for a second search with the learned potential PET-MAD and D3(BJ) (66 atoms): 192 s on 8 vCPUs (AMD EPYC).", "searches for saddles and their ends with a learned potential, and not DFT (66 atoms): 15 s on one shared H100.", "r²SCAN+rVV10 relaxation, with the learned potential PET-MAD choosing the steps, 5 runs (64 to 66 atoms): 82 to 247 s each on 16 vCPUs (AMD EPYC, AMD EPYC 9755, Intel Xeon 6975P-C).", "r²SCAN+rVV10 single point, with a search for lower electronic states, 7 runs (64 to 66 atoms): 422 to 882 s each on 16 vCPUs (AMD EPYC, AMD EPYC 9755).", "r²SCAN+rVV10 relaxation of a molecule in the DFT code, with the learned potential PET-MAD choosing the steps (2 atoms): 10 s on 8 vCPUs (AMD EPYC).", "r²SCAN+rVV10 single point of a molecule in the DFT code, with a search for lower electronic states (2 atoms): 13 s on 8 vCPUs (AMD EPYC).", "r²SCAN+rVV10 search for saddles and their ends in the DFT code, with the learned potential PET-MAD choosing the steps (66 atoms): 887 s on 16 vCPUs (AMD EPYC).", "rev-vdW-DF2 single point of a molecule in the DFT code, with a search for lower electronic states (2 atoms): 9 s on 8 vCPUs (AMD EPYC).", "RPBE single point of a molecule in the DFT code, with a search for lower electronic states (2 atoms): 5 s on 8 vCPUs (AMD EPYC).", "rev-vdW-DF2 single point, with a search for lower electronic states, 2 runs (64 to 66 atoms): 214 to 298 s each on 16 vCPUs (AMD EPYC).", "RPBE single point, with a search for lower electronic states, 2 runs (64 to 66 atoms): 204 to 290 s each on 16 vCPUs (AMD EPYC, Intel Xeon).", "r²SCAN+rVV10 force constants by finite differences in the DFT code, 2 runs (64 to 66 atoms): 320 to 936 s each on 16 vCPUs (AMD EPYC).", "r²SCAN+rVV10 force constants by finite differences in the DFT code (2 atoms): 23 s on 8 vCPUs (AMD EPYC)."]}